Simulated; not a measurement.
{"formula": "La3Pd3Ga8", "space_group": "Immm", "property": "Bader charges", "method": {"name": "r²SCAN, with Bader's analysis of the density", "program": "our DFT code", "known_error": "In our tests on over 100 crystals, our DFT code's and VASP's mean charges of an element differed by 0.01 e in the median, and by about 0.3 e at most, in perchlorates, where our DFT code's match a calculation with all the electrons."}, "notes": ["Sites are numbered by element in the order of the structure's list, and are given only where an element's atoms differ by 0.05 e or more.", "A Bader charge is not an oxidation state: in a salt it's usually smaller, and in an alloy it also counts how the atoms share the space.", "Our own script averages the atoms' charges, and gives any maximum of the density on a bond between two like atoms of a non-metal or metalloid to those atoms.", "Electrons between the atoms, as in an electride, count as an atom's unless the density has a maximum there."], "structure": {"cell": {"a": 4.352, "b": 9.93, "c": 12.695}, "sites": [["La", "2a", 0, 0, 0], ["La", "4i", 0, 0, 0.3181], ["Pd", "2d", 0.5, 0, 0.5], ["Pd", "4h", 0, 0.2202, 0.5], ["Ga", "8l", 0, 0.2786, 0.1281], ["Ga", "8l", 0, 0.3671, 0.3327]], "relaxed_in": "r²SCAN", "starting_structure": "a calculated one from the Alexandria database"}, "values": {"mean_charges_e": {"La": 1.46, "Pd": -0.74, "Ga": -0.27}, "charges_of_unlike_sites_e": {"La1": 1.41, "La2": 1.48, "Pd1": -0.68, "Pd2": -0.78, "Ga1": -0.17, "Ga2": -0.37}, "mean_basin_volumes_Å3": {"La": 21.6, "Pd": 20.2, "Ga": 18.6}}, "ground_state": {"method": "r²SCAN", "program": "our DFT code", "energy_above_hull_meV_per_atom": 61, "magnetic_order": "none"}, "run_times": {"this_property": ["Our DFT code, r²SCAN single point with Bader charges (14 atoms, 324 k-points): 17 s on 16 vCPUs (AMD EPYC)."]}}